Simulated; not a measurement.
{"formula": "IrSi3P2", "space_group": "P1", "property": "infrared spectrum", "method": {"name": "r²SCAN, from the harmonic vibrations at Γ and the Born charges", "program": "dft", "known_error": "In our tests of r²SCAN on 200 measured infrared and Raman lines of 41 crystals, half of the frequencies were within 1.6% and nine in ten within 7%, soft ones worst, but no intensity was compared with a measurement."}, "notes": ["By symmetry, the optical modes are 33A, seen in both Raman and infrared spectra.", "Only a few kinds of bond are examined in naming a mode's motion, so it may also stretch others.", "The lines are at their harmonic, transverse frequencies. Stability away from Γ wasn't calculated. Intensities are areas, averaged over directions and for a mole of the formula as it's written. A relative one has the largest as 100. Only the main shares of the kinetic energy are given.", "The values leave out spin–orbit coupling."], "structure": {"cell": {"a": 5.12, "b": 5.512, "c": 7.581, "alpha": 94.83, "beta": 93.4, "gamma": 109.32}, "sites": [["Ir", "1a", 0, 0, 0], ["Ir", "1a", 0.1248, 0.2476, 0.3958], ["Si", "1a", 0.1921, 0.7263, 0.8242], ["Si", "1a", 0.339, 0.998, 0.2262], ["Si", "1a", 0.4796, 0.2811, 0.6398], ["Si", "1a", 0.6946, 0.6108, 0.0847], ["Si", "1a", 0.7762, 0.2468, 0.1703], ["Si", "1a", 0.8132, 0.8711, 0.4942], ["P", "1a", 0.3161, 0.3879, 0.8979], ["P", "1a", 0.4302, 0.6502, 0.3099], ["P", "1a", 0.6303, 0.965, 0.7504], ["P", "1a", 0.9207, 0.5218, 0.5714]], "relaxed_in": "r²SCAN", "starting_structure": "a calculated one from the Alexandria database"}, "values": {"infrared_active_lines": 33, "strongest_line_cm-1": 481, "its_intensity_km_per_mol": 203, "total_intensity_km_per_mol": 1587, "highest_polar_longitudinal_frequency_cm-1": 555, "lines": [{"frequency_cm-1": 120, "symmetry": "A", "relative_intensity": 0, "raman_active": true, "kinetic_energy": "Ir 87%"}, {"frequency_cm-1": 135, "symmetry": "A", "relative_intensity": 0, "raman_active": true, "kinetic_energy": "Ir 92%"}, {"frequency_cm-1": 151, "symmetry": "A", "relative_intensity": 0, "raman_active": true, "kinetic_energy": "Ir 92%"}, {"frequency_cm-1": 172, "symmetry": "A", "relative_intensity": 5, "raman_active": true, "kinetic_energy": "Si 57%, P 34%"}, {"frequency_cm-1": 178, "symmetry": "A", "relative_intensity": 32, "raman_active": true, "kinetic_energy": "Si 39%, P 36%, Ir 24%"}, {"frequency_cm-1": 195, "symmetry": "A", "relative_intensity": 64, "raman_active": true, "kinetic_energy": "Si 34%, Ir 34%, P 32%"}, {"frequency_cm-1": 207, "symmetry": "A", "relative_intensity": 43, "raman_active": true, "kinetic_energy": "Si 50%, Ir 31%, P 19%"}, {"frequency_cm-1": 229, "symmetry": "A", "relative_intensity": 9, "raman_active": true, "kinetic_energy": "Si 50%, P 45%"}, {"frequency_cm-1": 232, "symmetry": "A", "relative_intensity": 2, "raman_active": true, "kinetic_energy": "Si 53%, P 44%"}, {"frequency_cm-1": 245, "symmetry": "A", "relative_intensity": 5, "raman_active": true, "kinetic_energy": "Si 55%, P 42%"}, {"frequency_cm-1": 247, "symmetry": "A", "relative_intensity": 2, "raman_active": true, "kinetic_energy": "P 55%, Si 43%"}, {"frequency_cm-1": 256, "symmetry": "A", "relative_intensity": 36, "raman_active": true, "kinetic_energy": "Si 47%, P 39%"}, {"frequency_cm-1": 275, "symmetry": "A", "relative_intensity": 1, "raman_active": true, "kinetic_energy": "Si 62%, P 36%"}, {"frequency_cm-1": 281, "symmetry": "A", "relative_intensity": 10, "raman_active": true, "kinetic_energy": "Si 71%, P 25%"}, {"frequency_cm-1": 293, "symmetry": "A", "relative_intensity": 2, "raman_active": true, "kinetic_energy": "Si 47%, P 46%"}, {"frequency_cm-1": 307, "symmetry": "A", "relative_intensity": 55, "raman_active": true, "kinetic_energy": "Si 82%"}, {"frequency_cm-1": 313, "symmetry": "A", "relative_intensity": 8, "raman_active": true, "kinetic_energy": "P 57%, Si 40%"}, {"frequency_cm-1": 316, "symmetry": "A", "relative_intensity": 0, "raman_active": true, "kinetic_energy": "Si 62%, P 34%"}, {"frequency_cm-1": 336, "symmetry": "A", "relative_intensity": 44, "raman_active": true, "kinetic_energy": "Si 72%, P 23%"}, {"frequency_cm-1": 388, "symmetry": "A", "relative_intensity": 2, "raman_active": true, "kinetic_energy": "Si 60%, P 39%", "motion": "stretches Si–P"}, {"frequency_cm-1": 391, "symmetry": "A", "relative_intensity": 13, "raman_active": true, "kinetic_energy": "Si 56%, P 42%", "motion": "stretches Si–P"}, {"frequency_cm-1": 410, "symmetry": "A", "relative_intensity": 29, "raman_active": true, "kinetic_energy": "P 51%, Si 49%", "motion": "stretches Si–P"}, {"frequency_cm-1": 441, "symmetry": "A", "relative_intensity": 27, "raman_active": true, "kinetic_energy": "Si 52%, P 47%", "motion": "stretches Si–P"}, {"frequency_cm-1": 450, "symmetry": "A", "relative_intensity": 19, "raman_active": true, "kinetic_energy": "P 53%, Si 47%", "motion": "stretches Si–P"}, {"frequency_cm-1": 464, "symmetry": "A", "relative_intensity": 26, "raman_active": true, "kinetic_energy": "Si 51%, P 49%", "motion": "stretches Si–P"}, {"frequency_cm-1": 468, "symmetry": "A", "relative_intensity": 20, "raman_active": true, "kinetic_energy": "Si 60%, P 39%", "motion": "stretches Si–P"}, {"frequency_cm-1": 470, "symmetry": "A", "relative_intensity": 48, "raman_active": true, "kinetic_energy": "Si 59%, P 41%", "motion": "stretches Si–P"}, {"frequency_cm-1": 478, "symmetry": "A", "relative_intensity": 32, "raman_active": true, "kinetic_energy": "Si 55%, P 45%", "motion": "stretches Si–P"}, {"frequency_cm-1": 481, "symmetry": "A", "relative_intensity": 100, "raman_active": true, "kinetic_energy": "Si 54%, P 46%", "motion": "stretches Si–P"}, {"frequency_cm-1": 488, "symmetry": "A", "relative_intensity": 37, "raman_active": true, "kinetic_energy": "Si 54%, P 46%", "motion": "stretches Si–P"}, {"frequency_cm-1": 512, "symmetry": "A", "relative_intensity": 56, "raman_active": true, "kinetic_energy": "Si 65%, P 34%", "motion": "stretches Si–P"}, {"frequency_cm-1": 530, "symmetry": "A", "relative_intensity": 13, "raman_active": true, "kinetic_energy": "Si 95%", "motion": "stretches Si–Si"}, {"frequency_cm-1": 552, "symmetry": "A", "relative_intensity": 38, "raman_active": true, "kinetic_energy": "Si 86%", "motion": "stretches Si–Si"}]}, "ground_state": {"method": "r²SCAN", "program": "dft", "energy_above_hull_meV_per_atom": 84, "magnetic_order": "none"}, "notes_on_the_results": {"notes": ["The Born charges, as means over directions and each element's atoms, are −4.05 for Ir, 1.87 for Si and −0.78 for P. A line's dipole needn't follow from the mean Born charges, since their principal values run from −4.86 to −3.03 for Ir, from 0.69 to 2.76 for Si and from −1.36 to 0.03 for P.", "The remaining notes are on the crystal's structure and ground state.", "At its size, the gap in r²SCAN is typically 20 to 40% too narrow, by our tests, and can be under half the real one."]}, "run_times": {"this_property": ["r²SCAN DFPT Γ-point phonons, permittivity and Born charges with their ground state (12 atoms, 120 k-points, further k-points of its own for the field's response): 75 s on 16 vCPUs (AMD EPYC)."]}}